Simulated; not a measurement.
{"formula": "ScZrNiCu", "space_group": "Amm2", "property": "plasma frequency and Fermi velocity", "method": {"name": "r²SCAN", "program": "The DFT code and BoltzTraP2 26.3.1", "known_error": "In our tests on 28 metals, its plasma frequencies missed the measured ones by 13% in the median and were mostly too high, most of all in the magnets Fe and FeSn, at 1.7 and 2.6 times the measured."}, "notes": ["BoltzTraP2 interpolated the bands from 484 irreducible k-points. The sums over the Fermi surface are at 300 K, without spin–orbit coupling. The plasma frequency is Drude's, unscreened. All electrons are taken to have one mean free path λ, which isn't calculated. Correlations that make electrons heavier are left out."], "structure": {"cell": {"a": 4.103, "b": 3.264, "c": 10.103}, "sites": [["Sc", "2a", 0, 0, 0], ["Zr", "2b", 0.5, 0, 0.2798], ["Ni", "2a", 0, 0, 0.7225], ["Cu", "2b", 0.5, 0, 0.5622]], "relaxed_in": "r²SCAN", "starting_structure": "a calculated one from the Alexandria database"}, "values": {"plasma_frequency_eV": 3.21, "rms_fermi_velocity_1e5_m_per_s": 3.0, "resistivity_times_mean_free_path_1e-16_ohm_m2": 15.5, "lowest_plasma_frequency_eV": 2.92, "highest_plasma_frequency_eV": 3.49, "resistivity_times_mean_free_path_along_best_axis_1e-16_ohm_m2": 12.9, "resistivity_times_mean_free_path_along_worst_axis_1e-16_ohm_m2": 19.1}, "ground_state": {"method": "r²SCAN", "program": "dft", "energy_above_hull_meV_per_atom": 39, "magnetic_order": "none"}, "notes_on_the_results": {"notes": ["The plasma frequency is 3.49 eV along b, 3.18 along c and 2.92 along a, with a root mean square of 3.21. On their own k-mesh, these sums have 0.74 states per eV and atom at the Fermi level.", "The resistivity times λ is 12.9 × 10⁻¹⁶ Ω m² along b, 15.8 along c and 19.1 along a, with a harmonic mean of 15.5."]}, "run_times": {"this_property": ["r²SCAN single point with band energies, 3 runs (4 atoms, 648 k-points): from 17 s (bands at 484 k-points) to 29 s (bands at 320 k-points) on 4 vCPUs, summing to 66 s.", "BoltzTraP2, band interpolation and Boltzmann transport, 2 runs (4 atoms, 4 bands): 4 s (192 irreducible k-points) and 5 s (484 irreducible k-points) on 4 vCPUs (AMD EPYC).", "Together these used 5.0 vCPU-minutes."]}}